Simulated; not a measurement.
{"formula": "K3Y2TiS6", "space_group": "C2/m", "property": "effective masses", "method": {"name": "r²SCAN without spin–orbit coupling or phonons, as the bare bands' conductivity masses, averaged over each edge's carriers at 300 K", "program": "The DFT code and BoltzTraP2 26.3.1", "known_error": "We have no test on magnets or on bands as narrow as its holes', whose masses depend strongly on the functional, and whose real carriers often hop as small polarons."}, "notes": ["A carrier's mass is the harmonic mean over directions.", "The distance to the next band is the least at one k-point, among the states within 0.1 eV of the edge.", "The moments are held in their order, which a real crystal may have lost at 300 K. Another order, even of nearly the same energy, can halve or double a heavy mass.", "Values are capped at 50 mₑ. A heavier mass is only rough, and the interpolation's noise can make it far too light.", "The remaining notes are on the crystal's structure and ground state.", "r²SCAN can choose the wrong magnetic order, or give one to a crystal that really has none."], "caution": "Some of these results are doubtful; see the notes after them.", "values": {"electron_mass_mₑ": 2.2, "electron_masses_by_direction_mₑ": {"along a": 1.1, "along b": 2.9, "normal to the ab plane": 10}, "electron_density_of_states_mass_mₑ": 3.5, "effective_density_of_conduction_states_at_300_K_per_cm3": 1.7e+20, "distance_to_the_next_conduction_band_of_its_spin_eV": 0.03, "hole_mass_mₑ": 12, "hole_masses_by_direction_mₑ": {"along b": 4.0, "at 7° from the normal to the bc plane": "over 50", "at 7° from c": "over 50"}, "hole_density_of_states_mass_mₑ": 14, "effective_density_of_valence_states_at_300_K_per_cm3": 1.3e+21, "distance_to_the_next_valence_band_of_its_spin_eV": 1.33}, "structure": {"cell": {"a": 6.804, "b": 11.84, "c": 7.634, "beta": 107.18}, "sites": [["K", "2a", 0, 0, 0], ["K", "4g", 0, 0.3313, 0], ["Y", "4h", 0, 0.1686, 0.5], ["Ti", "2d", 0, 0.5, 0.5], ["S", "4i", 0.2539, 0, 0.694], ["S", "8j", 0.2257, 0.3416, 0.6991]], "relaxed_in": "r²SCAN", "starting_structure": "a calculated one from the Alexandria database"}, "ground_state": {"method": "r²SCAN", "program": "dft", "energy_above_hull_meV_per_atom": 41, "magnetic_order": "antiferromagnetic", "kind_of_order_is_decided_in_this_method": false}, "notes_on_the_results": {"notes": ["Holes: 4.04 mₑ along b, 140 at 7° from the normal to the bc plane and 530 at 7° from c, with a harmonic mean of 11.7. Their density-of-states mass, with all bands and valleys, is 14.1 mₑ. At the edge's own wavevector, the next band of its spin lies 1.72 eV lower. Among the states within 0.1 eV of the edge, that vertical distance falls to about 1.33 eV.", "The gap of these bands, 0.64 eV, is well under HSE06's, 2.24, but HSE06 can overstate the gaps of such compounds, so either may be the nearer.", "The magnetic cell is twice as large as the crystal's primitive cell. That folds the bands, so the next band can be the same one, brought from another wavevector.", "The remaining notes are on the crystal's structure and ground state.", "The magnetic order is undecided, since the lowest states are too close to rank with confidence.", "The gap depends on the order: in r²SCAN and on the same k-points, another state, with a net moment of 1.0 μB per formula unit, has a gap that is 0.11 eV narrower.", "Without a U, the gap in r²SCAN of a compound with moments on an open d shell can be several times too narrow."]}, "run_times": {"this_property": ["r²SCAN single point with band energies, 6 runs (24 atoms, 80 k-points, spin-polarised): from 49 s (bands at 205 k-points) to 4.2 min (bands at 320 k-points) on 16 vCPUs, summing to 13 min.", "BoltzTraP2, band interpolation and Boltzmann transport (24 atoms, 8 bands, 420 irreducible k-points): 5 s on 4 vCPUs (AMD EPYC).", "Together these used 3.4 vCPU-hours."]}}